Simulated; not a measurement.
{"formula": "Ba5Nb4O15", "space_group": "P-3m1", "property": "the gap in a hybrid made for molecules, with unscreened exchange at long range", "method": {"name": "a long-range corrected hybrid, starting from the crystal as relaxed in r²SCAN", "program": "dft", "settings": {"hybrid": "CAM-B3LYP"}, "run_in": "CAM-B3LYP", "as_run": ["The DFT code calculated the crystal as relaxed in r²SCAN, with no atom moved, in CAM-B3LYP, which has 19% exact exchange at short range and 65% at long range, with parameters fitted to molecules."], "in_general": "CAM-B3LYP (Yanai et al., 2004) and LC-ωPBE (Vydrov and Scuseria, 2006) lack a crystal's screening. Spin–orbit coupling and zero-point motion are left out. Allowing for those, in our tests CAM-B3LYP's gaps were 1 to 3 eV too wide in semiconductors and main-group oxides, and LC-ωPBE's 4 to 5, reaching 5 and 7 with partly filled d shells. CAM-B3LYP was within about 1 eV in alkali halides and alkaline-earth fluorides. The DFT code gives the levels and the moments. Our own scripts find the band edges, taking levels between the k-mesh's points from a like hybrid of shorter range."}, "notes": ["The DFT code calculated the crystal as relaxed in r²SCAN, with no atom moved, in CAM-B3LYP, which has 19% exact exchange at short range and 65% at long range, with parameters fitted to molecules."], "structure": {"cell": {"a": 5.811, "c": 11.821}, "sites": [["Ba", "1a", 0, 0, 0], ["Ba", "2d", "1/3", "2/3", 0.2083], ["Ba", "2d", "1/3", "2/3", 0.5708], ["Nb", "2c", 0, 0, 0.317], ["Nb", "2d", "1/3", "2/3", 0.8948], ["O", "3e", 0.5, 0, 0], ["O", "6i", 0.1634, 0.8366, 0.3871], ["O", "6i", 0.1696, 0.8304, 0.8082]], "relaxed_in": "r²SCAN", "starting_structure": "a measured one from the Crystallography Open Database"}, "values": {"band_gap_by_CAM-B3LYP_in_eV": 7.25}, "notes_on_the_results": {"notes": ["Band gap (CAM-B3LYP): 7.25 eV, indirect, from A to Γ. At their nearest, the two edges' k-points lie 0.27 Å⁻¹ apart. The least direct gap is 7.29 eV, at A. r²SCAN's own gap is 3.21 eV, and its least direct gap is 3.23 eV."]}, "run_times": {"this_calculation": ["CAM-B3LYP single point (24 atoms, 36 k-points): 54 s on 16 vCPUs (AMD EPYC).", "The DFT code, double-range-separated hybrid single point with band energies (24 atoms, 36 k-points, bands at 3 k-points): 2.1 min on 16 vCPUs (Intel Xeon).", "Together these used 47 vCPU-minutes."]}}